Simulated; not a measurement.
{"formula": "AgBi2F11", "space_group": "Ibam", "property": "band gap", "method": {"name": "HSE06, without phonons or spin–orbit coupling, but for the values that name the coupling", "program": "dft", "known_error": "In our tests on 80 compounds of Cu or Ag, HSE06 missed the measured gap by 0.35 eV on average, and was usually too narrow."}, "notes": ["The change that spin–orbit coupling makes to the gap is from HSE06 made self-consistent with it.", "The remaining notes are on the crystal's structure and ground state.", "r²SCAN puts Cu's and Ag's filled d levels too high, so such a compound's gap is typically 1 to 2 eV too narrow, and can close."], "values": {"band_gap_eV": 0.19, "gap_type": "direct", "valence_top_at": "Γ", "conduction_bottom_at": "Γ", "least_direct_gap_eV": 0.19, "band_gap_with_spin_orbit_eV": 0.16, "least_direct_gap_with_spin_orbit_eV": 0.16}, "structure": {"cell": {"a": 8.09, "b": 10.131, "c": 10.717}, "sites": [["Ag", "4a", 0, 0, 0.25], ["Bi", "8j", 0.1361, 0.315, 0], ["F", "4d", 0.5, 0, 0], ["F", "8j", 0.1335, 0.7106, 0], ["F", "16k", 0.0924, 0.1787, 0.1353], ["F", "16k", 0.2508, 0.4194, 0.1353]], "relaxed_in": "r²SCAN", "starting_structure": "a calculated one from the Alexandria database"}, "ground_state": {"method": "r²SCAN", "program": "dft", "energy_above_hull_meV_per_atom": 49, "band_gap_eV": 0.0, "band_gap_with_spin_orbit_eV": 0.0, "magnetic_order": "none"}, "notes_on_the_results": {"notes": ["The remaining notes are on the crystal's structure and ground state.", "Spin–orbit coupling takes the ground state's density of states at the Fermi level from 0.13 to 0.17 per eV per atom."]}, "run_times": {"this_property": ["HSE06 single point with band energies, 7 runs (28 atoms): from 17 s (2×2×2 k-mesh, bands at 4 k-points) to 74 s (45 k-points, bands at 4 k-points) on 16 vCPUs (AMD EPYC), summing to 4.5 min.", "HSE06 single point, 3 runs (28 atoms): from 9 s (2×2×2 k-mesh) to 33 s (3×3×3 k-mesh) on 16 vCPUs (AMD EPYC), summing to 69 s.", "HSE06+SOC single point with band energies, 2 runs (28 atoms, 3×3×3 k-mesh): 4.1 min (bands at 2 k-points) and 4.3 min (bands at 4 k-points) on 16 vCPUs (AMD EPYC).", "Together these used 3.8 vCPU-hours."]}}